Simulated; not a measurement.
{"formula": "MgTiO3", "space_group": "R-3", "property": "the volume at which its energy is least, and the bulk modulus", "method": {"name": "AFQMC on the volume, starting from the crystal as relaxed in r²SCAN", "program": "Our DFT code; VASP 6.6.1", "by_quantity": ["bulk modulus: AFQMC, under hydrostatic pressure; in a supercell of 10 atoms, carried to the infinite crystal by the RPA", "volume: AFQMC; in a supercell of 10 atoms, carried to the infinite crystal by the RPA"], "in_general": "Auxiliary-field quantum Monte Carlo (AFQMC), without a constraint, in a supercell of up to 168 electrons, carried to the infinite crystal by Hartree–Fock and the random-phase approximation (RPA). It takes three volumes, without vibrations. For twelve simple crystals its volumes lay 0.9% above the measurements in Goldzak et al. (2022) on average, and r²SCAN's 1.2%. Its bulk moduli missed by 2% (at most 8%), and r²SCAN's by 3%. Our DFT code does the random walk, with harder atomic datasets than a ground state's, at their own cutoff. VASP gives Hartree–Fock and the RPA. Our own scripts choose the supercells, extrapolate in the basis and the k-mesh, and add the parts.", "caveats": ["Our DFT code calculated the energy by auxiliary-field quantum Monte Carlo (AFQMC) at 9.26, 10.23 and 11.31 Å³ per atom, in a supercell of 10 atoms at one k-point, with a basis made from PBEsol's orbitals. VASP carried it to the infinite crystal by the random-phase approximation (RPA) on Hartree–Fock orbitals. The cell's shape changes as it does under a slight pressure in r²SCAN. At each volume, r²SCAN relaxed the atoms.", "The errors are judged from the walk's noise, and from our tests on other crystals against measurements and in larger supercells."]}, "notes": ["Our DFT code calculated the energy by auxiliary-field quantum Monte Carlo (AFQMC) at 9.26, 10.23 and 11.31 Å³ per atom, in a supercell of 10 atoms at one k-point, with a basis made from PBEsol's orbitals. VASP carried it to the infinite crystal by the random-phase approximation (RPA) on Hartree–Fock orbitals. The cell's shape changes as it does under a slight pressure in r²SCAN. At each volume, r²SCAN relaxed the atoms.", "The errors are judged from the walk's noise, and from our tests on other crystals against measurements and in larger supercells. The curve's shape is r²SCAN's: the volume takes only its slope from AFQMC, and the bulk modulus its curvature too."], "structure": {"cell": {"a": 5.054, "c": 13.879}, "sites": [["Mg", "6c", 0, 0, 0.1454], ["Ti", "6c", 0, 0, 0.356], ["O", "18f", 0.0177, 0.3717, 0.92]], "relaxed_in": "r²SCAN", "starting_structure": "a measured one from the Crystallography Open Database"}, "values": {"volume_by_AFQMC_in_Å³_per_atom": 10.24, "correction_by_AFQMC_to_the_volume_in_%": 0.1, "bulk_modulus_by_AFQMC_in_GPa": 180}, "notes_on_the_results": {"notes": ["Volume by AFQMC: 10.24 ± 0.11 Å³ per atom, with the atoms at rest, which is 0.1% larger than r²SCAN's 10.23. The difference is no more than the error, so it doesn't settle which volume is the larger.", "Bulk modulus by AFQMC: 180 ± 13 GPa, at that volume. On the same path r²SCAN gives 175 GPa, at its own volume.", "From the smallest volume to the largest, AFQMC's energy changes by −10 meV per atom, and r²SCAN's by −9. Of AFQMC's, Hartree–Fock gives 3, the RPA's correlation 43 and the walk −56.", "Found in the same way, and set against r²SCAN's, the volume with Hartree–Fock alone is about 1% smaller, and with the RPA on Hartree–Fock orbitals it is about 2% smaller."], "on_the_method": {"uncertainty_of_the_calculation": {"bulk modulus": "13 GPa", "volume": "0.11 Å³ per atom"}}}, "run_times": {"this_calculation": ["Our DFT code, PBEsol ground state (10 atoms, 3×3×3 k-mesh): 2 s on 4 vCPUs (Intel Xeon).", "Our DFT code, r²SCAN relaxation in a fixed cell, 5 runs (10 atoms, 432 k-points): from 9 s (3 steps) to 41 s (6 steps) on 16 vCPUs (Intel Xeon), summing to 95 s.", "Our DFT code, free-projection AFQMC energy with its PBEsol orbitals, 3 runs (10 atoms, 1 k-point, 48 correlated electrons, 156 orbitals): from 6.2 min (statistical error of 1.5 meV per atom) to 7.6 min (statistical error of 1.6 meV per atom) on 16 vCPUs (Intel Xeon), summing to 21 min."]}}